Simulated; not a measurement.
{"formula": "Ta3Mn", "space_group": "P4/mmm", "property": "optical response and colour of a metal", "method": {"name": "r²SCAN", "program": "dft", "known_error": "In our tests on 21 metals, its reflectance near 633 nm missed the measured one by 4 percentage points in the median, but by 19 to 28 in copper, TiN and AuAl₂, and in an earlier test by 38 in VN."}, "notes": ["The spectrum is that of independent particles, without local fields or spin–orbit coupling. The free electrons' damping isn't calculated, but taken as 0.1 eV. The transitions between bands are smeared by 0.1 eV, and their lifetimes, which would smooth peaks and dips, are left out.", "A reflectance is a flat surface's at normal incidence, and the colour is that of its mirror reflection in daylight. They and ε are means over polarisations. The film is free-standing and has that mean ε, and the sunlight is AM1.5G. The sphere is far smaller than the wavelength, and a value for a range is a mean over photon energy.", "The lowest plasmon is taken as the first energy at which ε₁ rises through zero with an ε₂ under 2, or under 5 if that zero is sharp. The strongest peak of energy loss can lie far higher. Over 8 eV ε₁ often grazes zero, so the plasmon can be many eV wide, and another zero could have counted. Its energy hasn't been tested against measurement."], "structure": {"cell": {"a": 3.125, "c": 6.616}, "sites": [["Ta", "1a", 0, 0, 0], ["Ta", "2h", 0.5, 0.5, 0.273], ["Mn", "1b", 0, 0, 0.5]], "relaxed_in": "r²SCAN", "starting_structure": "a calculated one from the Alexandria database"}, "values": {"unscreened_plasma_energy_of_free_electrons_eV": 6.17, "least_unscreened_plasma_energy_over_polarisations_eV": 4.8, "polarisation_of_plasmon_and_onset": "across c", "lowest_plasmon_eV": 22.12, "interband_onset_eV": null, "reflectance_percent": {"450 nm": 54, "550 nm": 55, "633 nm": 57, "650 nm": 58}, "permittivity_at_633_nm": {"ε1": 0.03, "ε2": 24}, "interband_ε2": {"0.5 eV": 46, "0.75 eV": 24, "1 eV": 20, "1.25 eV": 26, "1.5 eV": 31, "2 eV": 23, "3 eV": 22, "5 eV": 13}, "colour_CIELAB": {"L*": 79, "a*": 1, "b*": 1, "C*": 1}, "sunlight_absorbed_by_an_opaque_piece_percent": 39, "daylight_through_a_10_nm_film_percent": 19, "width_of_hyperbolic_range_eV": 0.0, "absorption_of_a_small_sphere_in_water_um2_per_um3": {"400 to 700 nm": 11, "700 to 1350 nm": 4.6}, "mean_interband_ε2_from_800_to_2500_nm": 27}, "ground_state": {"method": "r²SCAN", "program": "dft", "energy_above_hull_meV_per_atom": 51, "magnetic_order": "none"}, "notes_on_the_results": {"notes": ["The free electrons' plasma energy is 6.17 eV (6.7 across c and 4.8 along c). The plasmon is given for light polarised across c, where the crystal conducts best. That polarisation's ε₁ first rises through zero at 2.04 eV, but with an ε₂ of 22 that is too damped to count as a plasmon. The lowest zero that is sharp, or has little loss, is the plasmon at 22.12 eV.", "Up to 8 eV, the mean ε₂ of the transitions between bands has a local peak of 31 at 1.6 eV. For light polarised across c, the ε₂ of the transitions between bands is already over 1 at 0.3 eV, the lowest energy that is looked at, so no onset is given. A clear window, in which it stays under 1 just above the plasmon, is looked for only where the plasmon lies under 5 eV.", "At 633 nm, by axis, ε is −1.8 + 22i across c and 3.6 + 29i along c.", "The absorption of a small sphere of it in water has no strong, clear peak between 0.5 and 5 eV, but rises to 40 μm² per μm³ by 5 eV. The sphere's plasmon needs ε₁ near −3.5 and a small ε₂.", "From 1.04 eV to 2.03 eV, ε₁ is negative for one polarisation and positive for another, and that is the widest of several such stretches. But to count as hyperbolic it has to be larger in size than ε₂ in both, and no such range is 0.05 eV wide. Within that stretch it comes nearest at 1.12 eV, where ε is −7.1 + 26i across c and 6.5 + 21i along c."]}, "run_times": {"this_property": ["r²SCAN single point with independent-particle optics (4 atoms, 968 k-points, 484-point k-mesh for the optics, 69 bands, k·p interpolation between the k-points): 39 s on 4 vCPUs (Intel Xeon)."]}}